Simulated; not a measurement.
{"formula": "V6GaSi", "space_group": "Pm-3", "property": "surface energy and work function", "of": {"face": "(1 0 0)", "terminations": ["V2Ga, with V at 1.21 Å beneath it as cut", "V, with V2Si at 1.15 Å beneath it as cut"]}, "method": {"name": "r²SCAN on a slab", "program": "dft", "known_error": "In our r²SCAN tests on four faces of Fe and Ni, work functions were 0.25 to 1.0 eV too low, and Fe's mean surface energy matched measurement; other magnets' are untested."}, "notes": ["The slab was started in the crystal's magnetic order, and no other was tried at the face.", "The surface stress is rough: in our test on one face of a metal, it went from 0.8 to 1.9 N/m with the mesh and the thickness.", "The cut breaks 40.5 V–V (2.42 to 2.89 Å), 18.0 V–Ga (2.65 Å) and 9.0 V–Si (2.62 Å) bonds per nm², for the two new faces together.", "The slab's two sides differ, so its energy and stress are their means, and any pair of numbers is in the order of the terminations.", "The slab is bare and stoichiometric. A learned potential (PET-OMat) chose its cut and starting positions, from which r²SCAN relaxed it, with its middle held. A reconstruction may have been missed, and no other thickness was tried."], "caution": "Some of these results are doubtful; see the notes after them.", "values": {"mean_surface_energy_J_per_m2": 2.39, "work_function_eV": [4.59, 3.62], "mean_tensile_surface_stress_averaged_over_directions_N_per_m": 2.4, "outer_atoms_move_out_from_slab_middle_A": [{"V": -0.17, "Ga": 0.1}, {"V": 0.05}]}, "structure": {"cell": {"a": 4.716}, "sites": [["V", "6f", 0.2567, 0, 0.5], ["Ga", "1a", 0, 0, 0], ["Si", "1b", 0.5, 0.5, 0.5]], "relaxed_in": "r²SCAN", "starting_structure": "a calculated one from the Materials Project", "slab": {"atoms": 24, "thickness_A": 14.1, "surface_cell": {"a": 4.72, "b": 4.72, "gamma": 90.0}}}, "ground_state": {"method": "r²SCAN", "program": "dft", "energy_above_hull_meV_per_atom": 27, "magnetic_order": "ferromagnetic"}, "notes_on_the_results": {"notes": ["Those differ slightly, which adds to the error of any difference between the runs, and can by itself fail a check.", "The final run, on a finer mesh than the relaxation's, leaves forces of up to 0.16 eV/Å, so the moves are rough.", "Another cut of this face, which the learned potential puts about as low or lower, wasn't calculated to the end or failed a check.", "The remaining notes are on the crystal's structure and ground state.", "DFT often gives a metal weak moments that the real one lacks, so this one's may not be real."]}, "run_times": {"this_property": ["The learned potential PET-OMat, first guess at the structure, which DFT may not use (8 atoms): 7 s on 4 vCPUs (AMD EPYC).", "The learned potential PET-OMat, screening and relaxations of candidate slabs, 3 runs (at most 96 atoms): from 60 s (1 face) to 2.6 min (9 faces) on 16 vCPUs, summing to 5.0 min.", "r²SCAN relaxation in a fixed cell, with its SCF unconverged (24 atoms, 64 k-points, spin-polarised, cell with vacuum): 12 min on 16 vCPUs (Intel Xeon).", "r²SCAN relaxation in a fixed cell, 3 runs (spin-polarised, cell with vacuum): from 29 min (32 atoms, 48 k-points, 5 steps) to 77 min (24 atoms, 64 k-points, 5 steps) on 16 vCPUs (Intel Xeon), summing to 2.9 h.", "r²SCAN single point, 13 runs (spin-polarised): from 29 s (8 atoms, 2,016 k-points) to 19 min (64 atoms, 60 k-points, cell with vacuum) on 16 vCPUs (Intel Xeon), summing to 53 min.", "r²SCAN relaxation in a fixed cell, 4 runs (spin-polarised, cell with vacuum): from 3.2 min (64 atoms, 24 k-points, 6 steps) to 15 min (64 atoms, 24 k-points, 8 steps) on 16 vCPUs, summing to 40 min.", "Together these used 76 vCPU-hours.", "These runs were for 7 cuts of its faces together."]}}